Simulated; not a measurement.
{"formula": "Bi3In4S10", "space_group": "P-1", "property": "point defect", "of": {"defect": "Cl on S's site", "site": ["S", "2i", 0.3763, 0.4563, 0.67]}, "method": {"name": "HSE06 supercell at one k-point, with the atoms held where r²SCAN left them after a search in PBEsol, and corrected for its size", "program": "VASP 6.6.1, with our DFT code for the band gap and the permittivities, and pydefect 0.10.1 for the correction"}, "notes": ["Only the nearest neighbours are listed, so longer bonds may be left out.", "A shallow level's depth isn't the hybrid's own, since the model takes its mass and permittivity from the study in r²SCAN.", "The remaining notes are on the crystal's structure and ground state.", "Without spin–orbit coupling, the gap in r²SCAN of a compound of Pb, Bi or Po can be far wider than the real one, as it is in PbTe and Bi₂Te₃.", "With spin–orbit coupling a gap in r²SCAN is usually too narrow, so it needn't be nearer the real one than the gap without."], "caution": "Some of these results are doubtful; see the notes after them.", "values": {"host_band_gap_eV": 1.58, "stable_charges": [1, 0], "further_charges_may_be_stable": true, "transition_levels": [{"charges": "+1/0", "above_valence_band_eV": 1.58, "below_conduction_band_eV": 0.0, "kind": "shallow donor"}]}, "structure": {"cell": {"a": 7.705, "b": 11.677, "c": 17.923, "alpha": 82.18, "beta": 89.96, "gamma": 89.96}, "sites": [["Bi", "2i", 0.0764, 0.247, 0.1163], ["Bi", "2i", 0.1242, 0.4443, 0.8117], ["Bi", "2i", 0.1271, 0.3099, 0.3659], ["Bi", "2i", 0.3276, 0.751, 0.8837], ["Bi", "2i", 0.3748, 0.5397, 0.1894], ["Bi", "2i", 0.3763, 0.6893, 0.6342], ["In", "2i", 0.1254, 0.0892, 0.7618], ["In", "2i", 0.125, 0.4026, 0.5798], ["In", "2i", 0.1248, 0.957, 0.4153], ["In", "2i", 0.1286, 0.8754, 0.0598], ["In", "2i", 0.3745, 0.0435, 0.5842], ["In", "2i", 0.375, 0.5993, 0.4199], ["In", "2i", 0.3759, 0.9161, 0.2372], ["In", "2i", 0.3786, 0.1277, 0.9457], ["S", "2i", 0.1198, 0.2622, 0.9715], ["S", "2i", 0.1198, 0.4789, 0.1022], ["S", "2i", 0.1225, 0.0453, 0.2725], ["S", "2i", 0.1244, 0.6678, 0.7405], ["S", "2i", 0.1252, 0.1859, 0.6188], ["S", "2i", 0.125, 0.6173, 0.5235], ["S", "2i", 0.1253, 0.8974, 0.5603], ["S", "2i", 0.1249, 0.9797, 0.9133], ["S", "2i", 0.1261, 0.7807, 0.1971], ["S", "2i", 0.1268, 0.543, 0.3305], ["S", "2i", 0.3686, 0.5193, 0.8976], ["S", "2i", 0.3702, 0.7327, 0.0278], ["S", "2i", 0.3723, 0.9556, 0.7275], ["S", "2i", 0.3753, 0.1028, 0.4391], ["S", "2i", 0.3747, 0.2196, 0.8069], ["S", "2i", 0.3753, 0.3836, 0.4767], ["S", "2i", 0.3765, 0.0178, 0.0863], ["S", "2i", 0.3756, 0.3215, 0.257], ["S", "2i", 0.3763, 0.4563, 0.67], ["S", "2i", 0.3756, 0.8163, 0.3804]], "relaxed_in": "r²SCAN", "starting_structure": "a calculated one from the Materials Project"}, "ground_state": {"method": "r²SCAN", "program": "our DFT code", "energy_above_hull_meV_per_atom": 9, "magnetic_order": "none"}, "notes_on_the_results": {"notes": ["Charges from +1 to −1 were calculated, in a supercell of 136 atoms whose images lie 14.0 Å apart. There, at one mean-value k-point, away from Γ, VASP relaxed twelve defect structures with PBEsol, and then, with r²SCAN, the best at each charge that the defect held. A relaxation stops, often at its first step in the second functional, once it is predicted to gain under 4 meV more in the first or 8 meV in the second, and that gain is counted. One that runs out of steps may have up to 50 meV left. The size correction (after Kumagai and Oba) uses a static permittivity of 32 to 62 by axis. Of three sites it is on the one that is lowest at a charge of +1, by 0.05 and 0.12 eV in PBEsol. Its other charges were started only there, and on another site its levels may differ. Of the 40 sites that S has, only three were calculated.", "VASP then ran HSE06 on two of the defect's structures and on the perfect cell, with the atoms held. Those are the states that were stable in r²SCAN or might become so, and the hybrid hasn't tested any other charge. The valence-band top is the perfect cell's highest level, moved by r²SCAN's step from its k-point to the true top, and the gap of 1.6 eV is HSE06's by our DFT code. These values leave out spin–orbit coupling, which narrows the ground state's gap by 0.28 eV.", "As the Fermi level rises through the gap, the defect's charge goes from +1 to 0. (+1/0) is shallow: no deeper state of its electron was found, and a hydrogen-like model with a calculated band mass of 0.36 free-electron masses binds it by under 0.01 eV. No negative state was found to be stable in the gap.", "Counting from the valence-band top, the study from r²SCAN's energies, in the same gap, has (+1/0) shallow, under 0.01 eV from the conduction-band bottom by a hydrogen-like model.", "At a charge of +1, it has 2 In at 2.70 Å and 1 Bi at 3.30 Å, where S had 2 In at 2.65 Å and 3 Bi at 2.71 to 3.19 Å (of which 2 Bi are now 3.39 to 3.53 Å away), and one Bi atom has moved 0.8 Å away from the defect's site.", "In HSE06 some of the charge is in a band at a charge of 0, so that state is left out.", "At a charge of −1 the extra electrons spread widely from each of the search's usual starting structures that settled in PBEsol, whose conduction band lies too low. So four distorted starting structures were relaxed again at a k-point where that band lies 0.23 eV higher. None gave a settled structure with those electrons localised in the gap. A DX centre isn't ruled out.", "These further numbers aren't settled. A state at a charge of 0 isn't counted, since some of the charge is in a band. If it is counted, then by HSE06's own states, at +1 and 0, (+1/0) lies 0.14 eV inside the conduction band. The energy of so spread an electron depends on the cell. At its one k-point, the perfect crystal's lowest empty level lies 0.18 eV above the conduction-band bottom, and the electron gains up to 0.04 eV by exchange with itself.", "The remaining notes are on the crystal's structure and ground state.", "The crystal's relaxation began in space group P1 with 68 atoms in the primitive cell, and ended within 0.03 Å of the higher symmetry of space group P-1.", "The ground state's band edges weren't searched for again with spin–orbit coupling, so its gap with that may be too wide."], "on_the_method": {"known_error": "Twenty donors' levels were 0.13 eV from measured ones on average, but the eight deeper than 0.1 eV were 0.3 off and the worst 1.2."}}, "run_times": {"this_property": ["Our DFT code, r²SCAN single point, 2 runs (68 atoms): 26 s (8 k-points) and 80 s (30 k-points) on 16 vCPUs (Intel Xeon).", "Our DFT code, HSE06 single point with band energies (68 atoms, 4 k-points, bands at 3 k-points): 3.8 h on 32 vCPUs (Intel Xeon).", "Our DFT code, r²SCAN single point with band energies (68 atoms, 18 k-points, bands at 4 k-points): 94 s on 16 vCPUs (Intel Xeon).", "Our DFT code, r²SCAN DFPT Γ-point phonons, permittivity and Born charges with their ground state (68 atoms, 12 k-points, further k-points of its own for the field's response): 79 min on 16 vCPUs (Intel Xeon).", "pydefect, finite-size charge corrections, 18 runs: 2 to 4 s each on 4 vCPUs, summing to 40 s.", "Its runs, timed or not, include those on the perfect crystal, and the semilocal search for the defect's structures."]}}